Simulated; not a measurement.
{"formula": "BAs", "space_group": "F-43m", "property": "core-level shift in X-ray photoemission", "of": {"line": "As 3d", "reference": "arsenic, in space group 166"}, "method": {"name": "r²SCAN without spin–orbit coupling, with a core electron taken out of one atom in a supercell of 54 atoms, and the valence electrons relaxed (ΔSCF). Our own script subtracts the reference crystal's result", "program": "VASP 6.6.1, with our DFT code and pydefect 0.10.1 for a charged supercell's images", "known_error": "In our tests on 31 lines of mostly covalent crystals with a gap and no oxygen or halogen, it missed the measured shifts by 0.3 eV on average, usually too high, and by about 0.9 in diamond, AlN and ZnS, while in ionic oxides most shifts were about 1 eV too high."}, "notes": ["The hole leaves the supercell charged. The screening part includes a correction of +0.25 eV for its periodic images, with the electrons' permittivity of 9.3 that our DFT code gives in r²SCAN.", "Counted from the valence band's top, as the known error's measurements of such crystals are too, a shift tells as much of that top as of the atom's charge. Counted from the Fermi level, as most spectra are, the line would lie higher by up to that top's real distance from the conduction band. The top is r²SCAN's, whose error differs between kinds of state, so a small shift between two crystals with unlike tops may be the functional's.", "A positive shift is a higher binding energy than the reference's. The initial-state part is from the level's depth in the ground state, and the screening part is positive where the hole is screened less well than in the reference. Satellites, vibrations and surfaces are left out.", "The level's depth is from the crystal's own cell, and the screening part from two runs of the supercell with the same settings, with the hole and without. There the hole's atom is a species of its own, and the others may have softer PAW files.", "The reference was calculated at its measured structure.", "The remaining notes are on the crystal's structure and ground state.", "The gap in r²SCAN is typically 20 to 30% too narrow, by our tests."], "caution": "Some of these results are doubtful; see the notes after them.", "structure": {"cell": {"a": 4.784}, "sites": [["B", "4a", 0, 0, 0], ["As", "4c", 0.25, 0.25, 0.25]], "relaxed_in": "r²SCAN", "starting_structure": "a measured one from the Crystallography Open Database"}, "values": {"binding_energy_from_the_valence_band_top_eV": 41.57, "binding_energy_shift_eV": -0.13, "initial_state_part_eV": -0.81, "screening_part_eV": 0.68, "counted_from": "the valence band's top", "reference_counted_from": "the Fermi level"}, "ground_state": {"method": "r²SCAN", "program": "our DFT code", "energy_above_hull_meV_per_atom": 19, "magnetic_order": "none"}, "notes_on_the_results": {"notes": ["In the supercell of the reference, arsenic, the hole raises the Fermi level by 0.2 eV, so these energies may all be too low by up to that much."]}, "run_times": {"this_property": ["Our DFT code, r²SCAN DFPT permittivity and Born charges with their ground state (2 atoms, 9×9×9 k-mesh, 9×9×9 k-mesh for the density and further k-points of its own for the field's response): 6 s on 4 vCPUs (AMD EPYC).", "pydefect, image-charge correction: 1 s on 4 vCPUs (AMD EPYC).", "Its runs, timed or not, include those on its reference."]}}